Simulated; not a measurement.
{"formula": "CaPd2PtB", "space_group": "P4/mmm", "property": "optical response and colour of a metal", "method": {"name": "r²SCAN", "program": "dft", "known_error": "In our tests on 21 metals, its reflectance near 633 nm missed the measured one by 4 percentage points in the median, but by 19 to 28 in copper, TiN and AuAl₂, and in an earlier test by 38 in VN."}, "notes": ["The spectrum is that of independent particles, without local fields or spin–orbit coupling. The free electrons' damping isn't calculated, but taken as 0.1 eV. The transitions between bands are smeared by 0.1 eV, and their lifetimes, which would smooth peaks and dips, are left out.", "A reflectance is a flat surface's at normal incidence, and the colour is that of its mirror reflection in daylight. They and ε are means over polarisations. The film is free-standing and has that mean ε, and the sunlight is AM1.5G. The sphere is far smaller than the wavelength, and a value for a range is a mean over photon energy.", "The lowest plasmon is taken as the first energy at which ε₁ rises through zero with an ε₂ under 2, or under 5 if that zero is sharp. The strongest peak of energy loss can lie far higher. Over 8 eV ε₁ often grazes zero, so the plasmon can be many eV wide, and another zero could have counted. Its energy hasn't been tested against measurement."], "values": {"unscreened_plasma_energy_of_free_electrons_eV": 4.52, "least_unscreened_plasma_energy_over_polarisations_eV": 4.33, "polarisation_of_plasmon_and_onset": "along c", "lowest_plasmon_eV": 13.03, "interband_onset_eV": null, "reflectance_percent": {"450 nm": 51, "550 nm": 57, "633 nm": 59, "650 nm": 58}, "permittivity_at_633_nm": {"ε1": -2.7, "ε2": 27}, "interband_ε2": {"0.5 eV": 34, "0.75 eV": 25, "1 eV": 14, "1.25 eV": 11, "1.5 eV": 15, "2 eV": 25, "3 eV": 8.0, "5 eV": 4.1}, "plasmonic_quality_−ε1/ε2_at_633_nm": 0.1, "colour_CIELAB": {"L*": 80, "a*": -1, "b*": 6, "C*": 6}, "sunlight_absorbed_by_an_opaque_piece_percent": 45, "daylight_through_a_10_nm_film_percent": 24, "width_of_hyperbolic_range_eV": 0.0, "absorption_of_a_small_sphere_in_water_um2_per_um3": {"400 to 700 nm": 21, "700 to 1350 nm": 7.2}, "mean_interband_ε2_from_800_to_2500_nm": 18}, "structure": {"cell": {"a": 4.324, "c": 4.181}, "sites": [["Ca", "1a", 0, 0, 0], ["Pd", "2e", 0, 0.5, 0.5], ["Pt", "1c", 0.5, 0.5, 0], ["B", "1d", 0.5, 0.5, 0.5]], "relaxed_in": "r²SCAN", "starting_structure": "a calculated one from the Alexandria database"}, "ground_state": {"method": "r²SCAN", "program": "dft", "energy_above_hull_meV_per_atom": 66, "magnetic_order": "none"}, "notes_on_the_results": {"notes": ["The free electrons' plasma energy is 4.52 eV (4.3 across c and 4.9 along c). The plasmon is given for light polarised along c, where the crystal conducts best. That polarisation's ε₁ first rises through zero at 1.23 eV, but with an ε₂ of 14 that is too damped to count as a plasmon. The lowest zero that is sharp, or has little loss, is the plasmon at 13.03 eV.", "Up to 8 eV, the mean ε₂ of the transitions between bands has local peaks of 28 at 1.9 eV and 5.3 at 6.0 eV. For light polarised along c, the ε₂ of the transitions between bands is already over 1 at 0.3 eV, the lowest energy that is looked at, so no onset is given. A clear window, in which it stays under 1 just above the plasmon, is looked for only where the plasmon lies under 5 eV.", "At 633 nm, depending on the polarisation, it reflects 56% across c and 65% along c, a contrast of 9 points.", "Between 0.5 and 5 eV, a small sphere of it in water absorbs with its most prominent peak at 4.56 eV, where its cross-section for each volume is 69 μm² per μm³ and ε is −0.52 + 5.0i for the polarisation that absorbs most. The sphere's plasmon needs ε₁ near −3.5 and a small ε₂.", "From 3.98 eV to 4.33 eV, ε₁ is negative for one polarisation and positive for another, and that is the widest of several such stretches. But to count as hyperbolic it has to be larger in size than ε₂ in both, and no such range is 0.05 eV wide. Within that stretch it comes nearest at 4.20 eV, where ε is 0.27 + 5.9i across c and −1.4 + 6.0i along c."]}, "run_times": {"this_property": ["r²SCAN single point with independent-particle optics (5 atoms, 686 k-points, 80 bands, k·p interpolation between the k-points): 49 s on 4 vCPUs (Intel Xeon)."]}}